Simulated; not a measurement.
{"step": "BC* → B* + C*", "face": "RuAl(100)", "about": "Part of a survey of atoms and small clusters of C, B, Si and P, some with N or O, which a precursor or co-reactant might leave in the thermal atomic layer deposition of RuAl on itself. The slab was cut from the crystal at rev-vdW-DF2's lattice (a = 2.993 Å), and is 8.8 Å thick, with its lowest 57% of atoms held and Al outermost. In rev-vdW-DF2 it had the lowest surface energy of 8 endings of 5 low-index faces that aren't polar, each in its smallest cell, at chemical potentials midway between those of the film's equilibria with its two neighbouring solids. In rev-vdW-DF2's tests of this slab with Cl, CO and an adatom, a finer k-mesh than the energies' moved an energy of adsorption by up to 0.02 eV (0.9%), a wider cell (where the site was the same) by 0.02 eV (0.9%), and more held layers by 0.02 eV (1.2%), where the percentages are of those energies' mean size.", "method": "Plane-wave PAW DFT in our DFT code. rev-vdW-DF2 made the structures and vibrations, from starts that learned potentials proposed, and r²SCAN+rVV10, optB88-vdW and RPBE are single points on those structures. optB88-vdW is close kin to rev-vdW-DF2, so their agreement shows little, and RPBE has no dispersion, so it binds large fragments too weakly. A star marks what is adsorbed. Each fragment is alone in its cell on a clean face, where a film that grows is crowded and rough. Energies are electronic, with no zero-point energy unless they say so. The slab is Al48Ru36, with its lowest 48 atoms held, in a cell of 1.07 nm² by 22.5 Å, with a dipole correction. Its k-mesh is 2×2 shifted for structures and 3×3 for energies, which are extrapolated from a Gaussian smearing of 0.2 eV. Each energy had a search for lower electronic states. rev-vdW-DF2's also tested for a magnet, and the other methods have spin only where it found one. Wavenumbers are with the slab held still, so by the reduced mass the stretch of a bond to one of its atoms is too low, by up to about half where that atom is much the lighter. Reactants and products are each at their lowest found, and apart, from runs that aren't among those timed here. Atoms count as bonded within 1.22 times the sum of their covalent radii plus 0.1 Å, and hollows of different stacking aren't told apart.", "search": "The learned potential PET-MAD began 18 scans and 40 guesses with the bonds half made, and refined the lowest, which it also tried at 24 other places. Another learned potential climbed from 32 copies of the lowest tops. DFT tried 2 of the lowest paths, and a lower one may exist. Moves between sites and conformers are taken to be faster than the step. One calculator jumped between all these structures, which is the likely cause of any warning on its trajectory's energy.", "known_errors": ["Against 15 barriers of small molecules on Ru, Rh, Ir and NiAl, derived from measurements (three are those of functionals that match molecular beams, one of them RPBE), the mean absolute error was 0.41 eV (46% of the mean size) in rev-vdW-DF2, 0.50 (55%) in r²SCAN+rVV10, 0.35 (39%) in optB88-vdW and 0.16 (18%) in RPBE. On average rev-vdW-DF2 put the 7 from the gas 0.56 eV (77%) too low, the 5 splittings on the surface 0.29 eV (31%) too low and the 3 recombinations 0.28 eV (22%) too high. In rev-vdW-DF2, 29 differences between them of over 0.2 eV (0.87 on average) were 58% off, and 86% had the right sign. So rev-vdW-DF2 missed our pass mark (0.2 eV and 25%, with differences under 50% off and 85% right in sign). RPBE met it. Trends between faces are barely tested. No measured case had a halogen, a precursor or a large ligand, or was on Mo or a silicide.", "No measured case had B, Si, P, a bare cluster or a C–C scission, and the error in an energy of formation grows with each atom.", "A random 162 steps were searched again on PET-MAD alone, about three times as hard and from another seed. In rev-vdW-DF2 its top was over 0.1 eV lower (about 14% of a typical barrier) in 24, and that much higher in 11. Only 10 of the lower ones were converged saddles that lead to the products, and those were at most 0.5 eV lower.", "As a test of the program alone, VASP made r²SCAN+rVV10 single points on the same structures for 1099 steps of smaller fragments without spin. Its barriers differed from our DFT code's by a mean 0.004 eV (0.6% of their mean size), and by at most 0.03."], "outcome": "The top is a saddle that was converged on DFT's forces, with a negative curvature along its mode. DFT relaxations from its two sides gave the structures before and after it. Those could stop at 0.05 eV/Å, so either may be a shelf and no true minimum.", "top_above_the_reactants_eV": {"rev-vdW-DF2": 2.07, "r²SCAN+rVV10": 2.28, "optB88-vdW": 2.18, "RPBE": 1.96, "range": "0.32 eV, 15% of their mean size (0.21 eV without RPBE)"}, "reaction_energy_eV": {"rev-vdW-DF2": 1.43, "r²SCAN+rVV10": 1.73, "optB88-vdW": 1.45, "RPBE": 1.2, "range": "0.53 eV, 36% of their mean size (0.30 eV without RPBE)", "signs": "agree"}, "rates": {"about": "By transition-state theory, at kT/h over the highest in free energy of the top and the two sides, with no tunnelling, diffusion or count of equivalent paths. Where two fragments meet, a constant is per site, and is to be multiplied by both coverages. The adsorbate's atoms vibrate harmonically on a rigid slab, with imaginary modes and those under 50 cm⁻¹ raised to that, which understates the entropy of what is loosely bound.", "°C": [200, 300, 400], "forward": {"rev-vdW-DF2_zero_point_change_to_the_top_eV": -0.06, "rev-vdW-DF2_prefactor_over_the_top_at_300_°C_per_s": "4.5e+12", "log10_rate_constant_per_s": {"rev-vdW-DF2": [-8.7, -5.0, -2.3], "r²SCAN+rVV10": [-11.0, -6.8, -3.9], "optB88-vdW": [-10.0, -6.0, -3.2], "RPBE": [-7.6, -4.0, -1.5], "range": [3.4, 2.8, 2.4], "range_without_RPBE": [2.3, 1.8, 1.6]}}, "backward": {"rev-vdW-DF2_zero_point_change_to_the_top_eV": -0.04, "rev-vdW-DF2_prefactor_over_the_top_at_300_°C_per_s": "1.1e+13", "log10_rate_constant_per_s": {"rev-vdW-DF2": [6.6, 7.8, 8.6], "r²SCAN+rVV10": [7.6, 8.6, 9.3], "optB88-vdW": [5.6, 7.0, 7.9], "RPBE": [5.4, 6.8, 7.7], "range": [2.2, 1.8, 1.6], "range_without_RPBE": [2.0, 1.6, 1.4]}}}, "in_rev-vdW-DF2": {"apart": {"BC*": "B to 3 Al; C to 3 Al", "B*": "B to 4 Al and 1 Ru", "C*": "C to 4 Al and 1 Ru"}, "along_the_path": {"before": {"eV_against_the_top_on_the_structures_mesh": -1.87, "parting_B1–C2_Å": 1.46, "bonded": "B to 4 Al and 1 Ru; C to 2 Al and 2 Ru"}, "top": {"eV_against_the_top_on_the_structures_mesh": 0.0, "parting_B1–C2_Å": 2.18, "bonded": "B to 4 Al and 1 Ru; C to 4 Al and 1 Ru"}, "after": {"eV_against_the_top_on_the_structures_mesh": -0.69, "parting_B1–C2_Å": 3.17, "bonded": "B to 4 Al and 1 Ru; C to 4 Al and 1 Ru"}}, "at_the_top": {"bonds_to_the_slab_Å": {"B1–Al(s)": [2.15, 2.15, 2.34, 2.34], "B1–Ru(s)": [2.15], "C2–Al(s)": [2.03, 2.03, 2.37, 2.37], "C2–Ru(s)": [2.29]}, "bader_charge_e": -3.27, "bader_charges_e": {"B1": -1.36, "C2": -1.92}, "work_function_eV": {"clean": 3.36, "with_it": 4.06}, "d_band_centre_of_the_bonded_atoms_when_clean_eV": -1.24, "largest_move_of_a_slab_atom_Å": 0.24, "wavenumbers_cm-1": "310i 268 403 432 466 507", "structure_Å": "B1 0.00 0.00 0.79; C2 -1.21 -1.81 0.83; Ru(s) 0.13 0.20 -1.34; Al(s) 0.70 -1.93 0.16; Al(s) -0.23 2.23 0.12; Al(s) 2.15 0.65 0.12; Al(s) -2.05 -0.10 0.16; Ru(s) -1.40 -2.10 -1.43; Al(s) -3.35 -2.52 0.11; Al(s) -1.04 -4.06 0.11"}}, "run_times": ["a search for a fragment's poses with the learned potential PET-MAD (86 atoms): 129 s on 16 vCPUs (Intel Xeon).", "a search for a step's saddles with the learned potential PET-MAD (86 atoms): 385 s on 16 vCPUs (AMD EPYC).", "rev-vdW-DF2 search for a saddle and its ends in our DFT code, with the learned potential PET-MAD choosing the steps, 2 runs (86 atoms): 358 to 396 s each on 16 vCPUs (AMD EPYC, Intel Xeon).", "rev-vdW-DF2 relaxation of a slab in our DFT code (84 atoms): 28 s on 16 vCPUs (AMD EPYC).", "rev-vdW-DF2 single point on a slab in our DFT code, with a search for lower electronic states, 3 runs (84 to 86 atoms): 15 to 224 s each on 16 vCPUs (AMD EPYC).", "r²SCAN+rVV10 single point on a slab in our DFT code, with a search for lower electronic states, 2 runs (84 to 86 atoms): 132 to 141 s each on 16 vCPUs (AMD EPYC).", "optB88-vdW single point on a slab in our DFT code, with a search for lower electronic states, 2 runs (84 to 86 atoms): 25 to 35 s each on 16 vCPUs (AMD EPYC).", "RPBE single point on a slab in our DFT code, with a search for lower electronic states, 2 runs (84 to 86 atoms): 26 to 51 s each on 16 vCPUs (AMD EPYC, Intel Xeon).", "searches for saddles and their ends with a learned potential, and not DFT (86 atoms): 17 s on one shared H100.", "rev-vdW-DF2 force constants of an adsorbate by finite differences in our DFT code (86 atoms): 98 s on 16 vCPUs (AMD EPYC)."]}